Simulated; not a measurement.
{"series": "Wet etching by H₃PO₄, with 3 further water molecules: MO(OH)₂–NHMO(OH)₂", "what_changes": "the element M", "about": "These values are gathered from the members' own records, and the series may have further members that aren't given here. A pair of members is compared in the methods that have both. The methods disagree on it if two put it in opposite orders, each by more than any stated margin, and it's otherwise too close to tell if one is within that margin. Signs are counted likewise. A percentage is null where the mean size is within the margin. Agreement between methods doesn't show that they're right.", "quantities": [{"quantity": "the free-energy barrier at 25 °C, in kJ/mol, as the largest rise from the separate reactants, their complex or an intermediate", "methods_and_checks": ["Each cluster is a free molecule, whose name gives the bond that breaks after a dash, or as atoms 1 and 2 of its SMILES, and one step's rate isn't a film's etch rate. The functionals' values are def2-TZVPD single points by PySCF 2.15.1, in SMD water unless another continuum is named, on B3LYP-D4's structures, which a learned potential proposed, and with B3LYP-D4's vibrations. Any CCSD(T) is Psi4 1.11's DLPNO, with MP2's correction to the basis limit and ωB97M-V's solvation. The separate reactants are the cluster alone, and the etchant with its waters, each at 1 mol/L but for water, which is pure. Every method's barrier is along the path whose top is the lowest found by ωB97M-V, though it may start from a minimum beside that path, and every method's highest free energy is on that same path, which needn't be the lowest by the other methods. These calculations missed their check against measurements. ωB97M-V's barriers are 13 kJ/mol (17%) off on average for molecules in water, and order 49 of 53 clearly different pairs rightly, but its differences are about as far off as the measured ones are large. Against films' etch rates it's 27 kJ/mol (30%) off for Si, Ge and their compounds, and 44 (54%) too low for metals' oxides. It orders only 24 of 35 clear pairs of films rightly, and wrongly makes nitride faster than silica in dilute HF, and Ge slower than Si in H₂O₂.", "A metal starts with at most four neighbours here, fewer than it has in many solids, and so may react far more easily than its film. Its levels include its uptake of water, which is taken to be fast, so they aren't like for like with a nonmetal's. It can take up only the case's own few waters, which it shares with any second metal, so it may still have too few."], "members": [{"member": "NbO(OH)₂–NHNbO(OH)₂", "note": "Binding first.", "ωB97M-V": 28.9, "PBE0-D3(BJ)": 37.4, "r²SCAN-D4": 30.5, "LC-ωPBE-D3(BJ)": 36.1, "ωB97M-V in C-PCM": 29.3}, {"member": "TaO(OH)₂–NHTaO(OH)₂", "note": "Binding first. Its record lists a doubt.", "ωB97M-V": 42.9, "PBE0-D3(BJ)": 38.2, "r²SCAN-D4": 39.5, "LC-ωPBE-D3(BJ)": 49.3, "ωB97M-V in C-PCM": 55.9}], "agreement": {"margin": 4.0, "all methods": {"on_each_member's_sign": {"agree": 2, "disagree": 0}, "on_each_pair's_order": {"agree": 0, "disagree": 0, "too_close_to_tell": 1}}, "PBE0-D3(BJ) against ωB97M-V": {"on_each_member's_sign": {"agree": 2, "disagree": 0}, "on_each_pair's_order": {"agree": 0, "disagree": 0, "too_close_to_tell": 1}, "mean_difference": 1.9, "mean_absolute_difference_as_percent_of_the_mean_size": 18.4, "mean_absolute_difference_in_changes_between_members_as_percent_of_their_mean_size": 94.3}, "r²SCAN-D4 against ωB97M-V": {"on_each_member's_sign": {"agree": 2, "disagree": 0}, "on_each_pair's_order": {"agree": 1, "disagree": 0}, "mean_difference": -0.9, "mean_absolute_difference_as_percent_of_the_mean_size": 7.0, "mean_absolute_difference_in_changes_between_members_as_percent_of_their_mean_size": 35.7}, "LC-ωPBE-D3(BJ) against ωB97M-V": {"on_each_member's_sign": {"agree": 2, "disagree": 0}, "on_each_pair's_order": {"agree": 1, "disagree": 0}, "mean_difference": 6.8, "mean_absolute_difference_as_percent_of_the_mean_size": 18.9, "mean_absolute_difference_in_changes_between_members_as_percent_of_their_mean_size": 5.7}, "ωB97M-V in C-PCM against ωB97M-V": {"on_each_member's_sign": {"agree": 2, "disagree": 0}, "on_each_pair's_order": {"agree": 1, "disagree": 0}, "mean_difference": 6.7, "mean_absolute_difference_as_percent_of_the_mean_size": 18.7, "mean_absolute_difference_in_changes_between_members_as_percent_of_their_mean_size": 90.0}}}, {"quantity": "the path's highest free energy above the separate reactants at 25 °C, in kJ/mol", "methods_and_checks": ["Each cluster is a free molecule, whose name gives the bond that breaks after a dash, or as atoms 1 and 2 of its SMILES, and one step's rate isn't a film's etch rate. The functionals' values are def2-TZVPD single points by PySCF 2.15.1, in SMD water unless another continuum is named, on B3LYP-D4's structures, which a learned potential proposed, and with B3LYP-D4's vibrations. Any CCSD(T) is Psi4 1.11's DLPNO, with MP2's correction to the basis limit and ωB97M-V's solvation. The separate reactants are the cluster alone, and the etchant with its waters, each at 1 mol/L but for water, which is pure. Every method's barrier is along the path whose top is the lowest found by ωB97M-V, though it may start from a minimum beside that path, and every method's highest free energy is on that same path, which needn't be the lowest by the other methods. These calculations missed their check against measurements. ωB97M-V's barriers are 13 kJ/mol (17%) off on average for molecules in water, and order 49 of 53 clearly different pairs rightly, but its differences are about as far off as the measured ones are large. Against films' etch rates it's 27 kJ/mol (30%) off for Si, Ge and their compounds, and 44 (54%) too low for metals' oxides. It orders only 24 of 35 clear pairs of films rightly, and wrongly makes nitride faster than silica in dilute HF, and Ge slower than Si in H₂O₂.", "A metal starts with at most four neighbours here, fewer than it has in many solids, and so may react far more easily than its film. Its levels include its uptake of water, which is taken to be fast, so they aren't like for like with a nonmetal's. It can take up only the case's own few waters, which it shares with any second metal, so it may still have too few."], "members": [{"member": "NbO(OH)₂–NHNbO(OH)₂", "ωB97M-V": -53.3, "PBE0-D3(BJ)": -46.6, "r²SCAN-D4": -61.8, "LC-ωPBE-D3(BJ)": -66.9, "ωB97M-V in C-PCM": -58.6}, {"member": "TaO(OH)₂–NHTaO(OH)₂", "ωB97M-V": -98.9, "PBE0-D3(BJ)": -83.2, "r²SCAN-D4": -99.8, "LC-ωPBE-D3(BJ)": -112.9, "ωB97M-V in C-PCM": -127.4}], "agreement": {"margin": 4.0, "all methods": {"on_each_member's_sign": {"agree": 2, "disagree": 0}, "on_each_pair's_order": {"agree": 1, "disagree": 0}}, "PBE0-D3(BJ) against ωB97M-V": {"on_each_member's_sign": {"agree": 2, "disagree": 0}, "on_each_pair's_order": {"agree": 1, "disagree": 0}, "mean_difference": 11.2, "mean_absolute_difference_as_percent_of_the_mean_size": 14.7, "mean_absolute_difference_in_changes_between_members_as_percent_of_their_mean_size": 19.7}, "r²SCAN-D4 against ωB97M-V": {"on_each_member's_sign": {"agree": 2, "disagree": 0}, "on_each_pair's_order": {"agree": 1, "disagree": 0}, "mean_difference": -4.7, "mean_absolute_difference_as_percent_of_the_mean_size": 6.2, "mean_absolute_difference_in_changes_between_members_as_percent_of_their_mean_size": 16.7}, "LC-ωPBE-D3(BJ) against ωB97M-V": {"on_each_member's_sign": {"agree": 2, "disagree": 0}, "on_each_pair's_order": {"agree": 1, "disagree": 0}, "mean_difference": -13.8, "mean_absolute_difference_as_percent_of_the_mean_size": 18.1, "mean_absolute_difference_in_changes_between_members_as_percent_of_their_mean_size": 0.9}, "ωB97M-V in C-PCM against ωB97M-V": {"on_each_member's_sign": {"agree": 2, "disagree": 0}, "on_each_pair's_order": {"agree": 1, "disagree": 0}, "mean_difference": -16.9, "mean_absolute_difference_as_percent_of_the_mean_size": 22.2, "mean_absolute_difference_in_changes_between_members_as_percent_of_their_mean_size": 50.9}}}, {"quantity": "the free energy of the whole reaction with the neutral reagent, between separate molecules with no explicit water at 25 °C, in kJ/mol", "methods_and_checks": ["Each cluster is a free molecule, whose name gives the bond that breaks after a dash, or as atoms 1 and 2 of its SMILES, and one step's rate isn't a film's etch rate. The functionals' values are def2-TZVPD single points by PySCF 2.15.1, in SMD water unless another continuum is named, on B3LYP-D4's structures, which a learned potential proposed, and with B3LYP-D4's vibrations. Any CCSD(T) is Psi4 1.11's DLPNO, with MP2's correction to the basis limit and ωB97M-V's solvation. The separate reactants are the cluster alone, and the etchant with its waters, each at 1 mol/L but for water, which is pure.", "Against eight measured equilibria, ωB97M-V's net reactions are 28 kJ/mol (109%) too favourable for the four in which HF replaces a borate's OH, and 6 (47%) off on average for the rest."], "members": [{"member": "NbO(OH)₂–NHNbO(OH)₂", "note": "The form of [NH2][Nb](=[O])([OH])[OH] that is used has NH₃(Nb) and O(Nb) in place of the named form's NH₂(Nb) and OH(Nb), since none was found that is clearly lower by ωB97M-V.", "ωB97M-V": -66.2, "PBE0-D3(BJ)": -64.5, "r²SCAN-D4": -67.3, "LC-ωPBE-D3(BJ)": -73.7, "CCSD(T)": -80.7, "ωB97M-V in C-PCM": -50.2}, {"member": "TaO(OH)₂–NHTaO(OH)₂", "ωB97M-V": -52.5, "PBE0-D3(BJ)": -49.2, "r²SCAN-D4": -50.8, "LC-ωPBE-D3(BJ)": -56.0, "CCSD(T)": -50.1, "ωB97M-V in C-PCM": -46.8}], "agreement": {"margin": 4.0, "all methods": {"on_each_member's_sign": {"agree": 2, "disagree": 0}, "on_each_pair's_order": {"agree": 0, "disagree": 0, "too_close_to_tell": 1}}, "PBE0-D3(BJ) against ωB97M-V": {"on_each_member's_sign": {"agree": 2, "disagree": 0}, "on_each_pair's_order": {"agree": 1, "disagree": 0}, "mean_difference": 2.5, "mean_absolute_difference_as_percent_of_the_mean_size": 4.2, "mean_absolute_difference_in_changes_between_members_as_percent_of_their_mean_size": 11.7}, "r²SCAN-D4 against ωB97M-V": {"on_each_member's_sign": {"agree": 2, "disagree": 0}, "on_each_pair's_order": {"agree": 1, "disagree": 0}, "mean_difference": 0.3, "mean_absolute_difference_as_percent_of_the_mean_size": 2.4, "mean_absolute_difference_in_changes_between_members_as_percent_of_their_mean_size": 20.4}, "LC-ωPBE-D3(BJ) against ωB97M-V": {"on_each_member's_sign": {"agree": 2, "disagree": 0}, "on_each_pair's_order": {"agree": 1, "disagree": 0}, "mean_difference": -5.5, "mean_absolute_difference_as_percent_of_the_mean_size": 9.3, "mean_absolute_difference_in_changes_between_members_as_percent_of_their_mean_size": 29.2}, "CCSD(T) against ωB97M-V": {"on_each_member's_sign": {"agree": 2, "disagree": 0}, "on_each_pair's_order": {"agree": 1, "disagree": 0}, "mean_difference": -6.05, "mean_absolute_difference_as_percent_of_the_mean_size": 14.2, "mean_absolute_difference_in_changes_between_members_as_percent_of_their_mean_size": 123.4}, "ωB97M-V in C-PCM against ωB97M-V": {"on_each_member's_sign": {"agree": 2, "disagree": 0}, "on_each_pair's_order": {"agree": 0, "disagree": 0, "too_close_to_tell": 1}, "mean_difference": 10.9, "mean_absolute_difference_as_percent_of_the_mean_size": 18.3, "mean_absolute_difference_in_changes_between_members_as_percent_of_their_mean_size": 75.2}}}]}